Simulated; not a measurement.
{"formula": "AgVO3", "space_group": "Cm", "property": "point defect", "of": {"defect": "W on V's site", "site": ["V", "2a", 0.4205, 0, 0.6383]}, "method": {"name": "HSE06 supercell at one k-point, with the atoms held where r²SCAN left them after a search in PBEsol, and corrected for its size", "program": "VASP 6.6.1, with our DFT code for the band gap and the permittivities, and pydefect 0.10.1 for the correction", "known_error": "Twenty donors' levels were 0.13 eV from measured ones on average, but the eight deeper than 0.1 eV were 0.3 off and the worst 1.2."}, "notes": ["Only the nearest neighbours are listed, so longer bonds may be left out.", "In such a compound of V, HSE06's gap may be too wide as well as too narrow, and the levels' depths err with it.", "Spin–orbit coupling is left out, though it is strong in the 5d shell of W, so any level or spin that involves that shell is less sure.", "The remaining notes are on the crystal's structure and ground state.", "r²SCAN puts Cu's and Ag's filled d levels too high, so such a compound's gap is typically 0.8 to 1.5 eV too narrow, and can close."], "caution": "Some of these results are doubtful; see the notes after them.", "values": {"host_band_gap_eV": 2.85, "stable_charges": [1, 0], "further_charges_may_be_stable": true, "transition_levels": [{"charges": "+1/0", "above_valence_band_eV": 1.82, "below_conduction_band_eV": 1.03}]}, "structure": {"cell": {"a": 18.106, "b": 3.553, "c": 8.012, "beta": 104.64}, "sites": [["Ag", "2a", 0, 0, 0], ["Ag", "2a", 0.0988, 0, 0.7311], ["Ag", "2a", 0.2973, 0, 0.9079], ["Ag", "2a", 0.5508, 0, 0.3697], ["V", "2a", 0.2294, 0, 0.4303], ["V", "2a", 0.4205, 0, 0.6383], ["V", "2a", 0.6772, 0, 0.0944], ["V", "2a", 0.8719, 0, 0.3021], ["O", "2a", 0.1428, 0, 0.4645], ["O", "2a", 0.2005, 0, 0.1529], ["O", "2a", 0.2894, 0, 0.6247], ["O", "2a", 0.3601, 0, 0.3651], ["O", "2a", 0.4279, 0, 0.8517], ["O", "2a", 0.5129, 0, 0.6302], ["O", "2a", 0.5852, 0, 0.104], ["O", "2a", 0.6712, 0, 0.8814], ["O", "2a", 0.7389, 0, 0.3607], ["O", "2a", 0.8126, 0, 0.1024], ["O", "2a", 0.8989, 0, 0.575], ["O", "2a", 0.9587, 0, 0.27]], "relaxed_in": "r²SCAN", "starting_structure": "a calculated one from the Materials Project"}, "ground_state": {"method": "r²SCAN", "program": "our DFT code", "energy_above_hull_meV_per_atom": 0, "magnetic_order": "none"}, "notes_on_the_results": {"notes": ["Charges from +1 to −1 were calculated, in a supercell of 80 atoms whose images lie 10.5 Å apart. There, at one mean-value k-point, away from Γ, VASP relaxed twelve defect structures with PBEsol, and then, with r²SCAN, the best at each charge that the defect held. A relaxation stops, often at its first step in the second functional, once it is predicted to gain under 4 meV more in the first or 8 meV in the second, and that gain is counted. One that runs out of steps may have up to 50 meV left. The size correction (after Kumagai and Oba) uses a static permittivity of 11 to 22 by axis. Of three sites it is on the one that is lowest at a charge of +1, by 0.09 and 0.15 eV in PBEsol. Its other charges were started only there, and on another site its levels may differ. Of the four sites that V has, only three were calculated.", "VASP then ran HSE06 on three of the defect's structures and on the perfect cell, with the atoms held. Those are the states that were stable in r²SCAN or might become so, with any other spin that lay lowest in PBEsol but that neither of the two could hold, and the hybrid hasn't tested any other charge. The valence-band top is the perfect cell's highest level, moved by r²SCAN's step from its k-point to the true top, and the gap of 2.9 eV is HSE06's by our DFT code.", "As the Fermi level rises through the gap, the defect's charge goes from +1 to 0. (+1/0) lies 1.82 eV above the valence-band top and 1.03 eV below the conduction-band bottom. No negative state was found to be stable in the gap (but no starting structure put a second electron into the first one's distortion).", "Counting from the valence-band top, the study from r²SCAN's energies, in the same gap, has (+1/0) at 2.34 eV. That study's energy at a charge of 0 isn't plain r²SCAN's, whose self-interaction tends to spread a carrier. The trapped electron's energy is taken from its orbital, as calculated in the same structure without that carrier.", "At a charge of +1, it has 4 O at 1.77 to 1.89 Å, where V had 4 O at 1.68 to 1.86 Å. At a charge of 0, with one unpaired electron and 81% of the atoms' spin on one V, it has 5 O at 1.78 to 1.98 Å, where V had 4 O at 1.68 to 1.86 Å.", "At a charge of 0, HSE06 leaves a force of 1.7 eV/Å, net of any in the perfect cell, on an atom, so that state might gain up to some tenths of an eV by relaxing. With self-interaction taken out, the study in r²SCAN traps an electron 0.52 eV from the conduction-band bottom, at a charge of 0. Methods can differ by half an eV or more on such a carrier, even on one structure.", "Where W has a partly filled d or f shell, its levels are less sure, since its structures and spins come from semilocal functionals, and a hybrid too can misplace such a shell. At a charge of −1 the extra electrons spread widely from each of the search's usual starting structures that settled in PBEsol, whose conduction band lies too low. A DX centre isn't ruled out."]}, "run_times": {"this_property": ["Our DFT code, r²SCAN single point (20 atoms, 60 k-points): 25 s on 4 vCPUs (AMD EPYC).", "Our DFT code, HSE06 single point with band energies (20 atoms, 60 k-points, bands at 4 k-points): 3.6 min on 16 vCPUs (AMD EPYC).", "Our DFT code, r²SCAN single point with band energies (20 atoms, 96 k-points, bands at 4 k-points): 27 s on 4 vCPUs (AMD EPYC).", "Our DFT code, r²SCAN DFPT Γ-point phonons, permittivity and Born charges with their ground state (20 atoms, 80 k-points, further k-points of its own for the field's response): 7 s on one H100 GPU.", "pydefect, finite-size charge corrections, 20 runs: 2 to 4 s each on 4 vCPUs, summing to 55 s.", "Its runs, timed or not, include those on the perfect crystal, and the semilocal search for the defect's structures."]}}